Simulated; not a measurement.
{"formula": "CaLa2Pd2", "space_group": "P4/mbm", "property": "Bader charges", "method": {"name": "r²SCAN, with Bader's analysis of the density", "program": "our DFT code", "known_error": "In our tests on over 100 crystals, our DFT code's and VASP's mean charges of an element differed by 0.01 e in the median, and by about 0.3 e at most, in perchlorates, where our DFT code's match a calculation with all the electrons."}, "notes": ["A Bader charge is not an oxidation state: in a salt it's usually smaller, and in an alloy it also counts how the atoms share the space.", "Our own script averages the atoms' charges, and gives any maximum of the density on a bond between two like atoms of a non-metal or metalloid to those atoms.", "Electrons between the atoms, as in an electride, count as an atom's unless the density has a maximum there."], "caution": "Some of these results are doubtful; see the notes after them.", "structure": {"cell": {"a": 8.066, "c": 4.167}, "sites": [["Ca", "2a", 0, 0, 0], ["La", "4h", 0.1628, 0.6628, 0.5], ["Pd", "4g", 0.3689, 0.8689, 0]], "relaxed_in": "r²SCAN", "starting_structure": "a calculated one from the Alexandria database"}, "values": {"mean_charges_e": {"Ca": null, "La": 1.2, "Pd": -1.65}, "mean_basin_volumes_Å3": {"Ca": 17.5, "La": 26.2, "Pd": 31.4}, "electrons_outside_the_atoms_per_formula_unit": null}, "ground_state": {"method": "r²SCAN", "program": "our DFT code", "energy_above_hull_meV_per_atom": 12, "magnetic_order": "none"}, "notes_on_the_results": {"notes": ["The density has maxima away from the nuclei, whose 0.21 electrons per formula unit belong to no atom.", "Some are so faint that a small change of the density could remove them. Ca has +1.10 e with them and about +0.89 without, so its charge is not settled.", "The basins leave out 2% of the cell, where the density is under 0.001 electrons per bohr³ or belongs to no atom."]}, "run_times": {"this_property": ["Our DFT code, r²SCAN single point with Bader charges (10 atoms, 350 k-points): 32 s on 4 vCPUs (AMD EPYC)."]}}